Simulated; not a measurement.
{"formula": "La2Zr2O7", "space_group": "Fd-3m", "property": "relaxed structure and ground state", "method": {"name": "SCAN", "program": "VASP 6.6.1", "in_general": "The crystal is relaxed with density functional theory in VASP, a plane-wave PAW code, using SCAN, a meta-GGA functional, with spin. DFT starts from a learned potential's guess (PET-MAD or PET-OMat) where that lies near the starting structure, and from the starting structure too where the guess goes far. A few collinear magnetic orders are tried wherever a moment survives, and the relaxation keeps the starting symmetry unless such an order lowers it. All this is at 0 K, for perfectly ordered crystals, without zero-point energy, spin–orbit coupling, a Hubbard U or long-range dispersion forces. VASP gives the energies, forces and stresses, and our own optimiser moves the atoms and the cell, with the stress corrected for the finite cutoff."}, "structure": {"origin_choice": 2, "cell": {"a": 10.798}, "sites": [["La", "16c", 0, 0, 0], ["Zr", "16d", 0.5, 0.5, 0.5], ["O", "8a", 0.125, 0.125, 0.125], ["O", "48f", 0.4184, 0.125, 0.125]], "relaxed_in": "SCAN", "starting_structure": "a measured one from the Crystallography Open Database", "before_relaxation": {"space_group": "Fd-3m", "origin_choice": 2, "cell": {"a": 10.786}, "sites": [["La", "16c", 0, 0, 0], ["Zr", "16d", 0.5, 0.5, 0.5], ["O", "8a", 0.125, 0.125, 0.125], ["O", "48f", 0.42, 0.125, 0.125]]}}, "values": {"volume_Å3_per_atom": 14.31, "density_g_per_cm3": 6.04, "formation_energy_eV_per_atom": -3.845, "band_gap_eV": 4.54, "least_direct_gap_eV": 4.54, "magnetic_order": "none"}, "measured": ["Measured at an unlisted temperature: a = 10.786 Å (Deiseroth and Müller-Buschbaum, Zeitschrift für anorganische und allgemeine Chemie, 1970; COD 2002248). The relaxed volume is 0.3% larger. In the measured cell, the relaxed fractional coordinates put every atom within 0.02 Å of its measured place."], "notes_on_the_results": {"notes": ["Relaxed La₂Zr₂O₇: space group Fd-3m, 22 atoms in the primitive cell, 14.31 Å³ per atom, 6.04 g/cm³", "Neighbours: La has 8 O (2 at 2.34 and 6 at 2.64 Å, the nearest two 180° apart). Zr has 6 O at 2.10 Å [ZrO₆ octahedron, angles 83 to 97°]. O1 has 4 La at 2.34 Å. O2 has 2 Zr at 2.10 Å (130° apart) and 2 La at 2.64 Å. The shortest La–La distance is 3.82 Å, La–Zr 3.82 Å and Zr–Zr 3.82 Å.", "Formation energy: −3.845 eV per atom, from double hcp La (space group P6_3/mmc), ω-Zr (space group P6/mmm; SCAN puts this form 15 meV per atom lower than hcp Zr) and O₂ molecules.", "Magnetism: no moments survive from a start with parallel spins.", "Band gap (SCAN): 4.54 eV, direct, at Γ."]}, "run_times": {"this_calculation": ["VASP, SCAN single point, 2 runs (22 atoms): 12 min (16 k-points, spin-polarised, light settings) and 13 min (4×4×4 k-mesh) on 4 vCPUs (AMD EPYC).", "The learned potential PET-OMat, finite-difference Hessian to precondition DFT's relaxation (22 atoms): 8 s on 4 vCPUs (Intel Xeon).", "VASP, SCAN relaxation (22 atoms, 16 k-points, 3 steps): 43 min on 4 vCPUs (AMD EPYC).", "VASP, SCAN single point with band energies (22 atoms, 3×3×3 k-mesh, bands at 25 k-points): 24 min on 4 vCPUs (AMD EPYC).", "Together these used 6.2 vCPU-hours."]}}